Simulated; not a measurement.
{"formula": "CaRh2B2", "space_group": "Fddd", "property": "lattice thermal conductivity", "of": {"temperature_K": 600}, "method": {"name": "the phonons' Boltzmann equation with three-phonon, four-phonon and isotope scattering but none by electrons, and wave-like tunnelling between branches, on forces from r²SCAN", "program": "The DFT code, phono3py 4.13 and FourPhonon 1.3, with our own scripts for the force constants", "known_error": "In our test on six metals, against the lattice's part in published calculations that have the electrons' scattering, three came within 15% and three were about 2 to 4 times too high, and four carbides and nitrides that we checked for their high values were 4 to 9 times too high."}, "notes": ["The conductivity is a mean over directions, for the perfect lattice as it is at 0 K, whether or not that survives to this temperature.", "The force constants were fitted to the forces in 128 randomly displaced supercells, without the long-range forces of Born charges, which need a gap.", "In r²SCAN the crystal has no gap, or one of under 0.1 eV. Heat that electrons carry, which is most of a good metal's, is left out, and so is their scattering of phonons. In our test, InAs, InSb and black phosphorus, whose calculated gaps are under 0.1 eV, came within 13% of their measured conductivities. Cu, TiC and θ-TaN came within 15% of the lattice's part in published calculations that have that scattering, but W was 4 times as high. Al was about 2 to 3.5 times as high as published even without it.", "The strongest bonds set the cubic forces' share, which says little of a loosely held atom.", "The carriers' medians are weighted by the heat that each mode carries, and that of the free path needn't be the product of the other two. These medians follow whichever modes still carry the heat, so more scattering can raise them.", "Branches are counted from the lowest at each wavevector.", "The phonons' mesh has 900 wavevectors, and a listed mode's share of the heat is that of all its equivalent wavevectors together. The modes nearest Γ also stand for the longer waves that the mesh misses, so their shares, and those of the lowest frequencies, depend on the mesh.", "Tunnelling between branches is in the conductivity, and is left out of the shares of the heat and of the medians. Tunnelling isn't calculated again for any figure in grains, with one isotope or without four-phonon scattering.", "The grains' walls are taken to scatter every phonon.", "The heat capacity and the diffusivity too are the vibrations' alone.", "The supercells' electrons are smeared by 0.2 eV, which weakens any anomaly that comes from the Fermi surface.", "Wavevectors q are in the reciprocal axes of the conventional cell."], "values": {"conductivity_W_per_m_K": 6.6, "conductivity_by_axis_W_per_m_K": {"a": 6.3, "b": 7.0, "c": 6.4}, "isotopically_pure_conductivity_W_per_m_K": 6.7, "conductivity_in_100_nm_grains_W_per_m_K": 4.9, "lattice_thermal_diffusivity_mm2_per_s": 2.4, "isochoric_heat_capacity_MJ_per_m3_K": 2.71, "heat_carriers": {"median_free_path_nm": 21, "median_speed_km_per_s": 3.0, "median_lifetime_ps": 7.3, "percent_of_heat_capacity_that_carries_half_the_heat": 1.6}, "frequency_below_which_heat_is_carried_cm-1": {"50%": 79, "90%": 188}, "percent_of_heat_by_frequency_cm-1": {"0 to 50": 25, "50 to 75": 22, "75 to 100": 18, "100 to 125": 10, "125 to 150": 8, "150 to 175": 4, "175 to 200": 3, "200 to 225": 2, "225 to 250": 3, "over 250": 3}, "percent_of_heat_by_branch": {"1": 25, "2": 21, "3": 28, "4": 5, "5": 4, "6": 2, "7 to 30": 16}, "modes_that_carry_the_most_heat": [{"branch": 3, "at": "q = (1/9, 0, 0)", "equivalent_wavevectors": 2, "frequency_cm-1": 34, "speed_km_per_s": 5.4, "lifetime_ps": 49, "percent_of_heat": 2.5}, {"branch": 3, "at": "q = (1/9, 1/5, 1/5)", "equivalent_wavevectors": 8, "frequency_cm-1": 71, "speed_km_per_s": 5.8, "lifetime_ps": 11, "percent_of_heat": 2.1}, {"branch": 3, "at": "q = (1/9, 1/5, 0)", "equivalent_wavevectors": 4, "frequency_cm-1": 60, "speed_km_per_s": 5.8, "lifetime_ps": 16, "percent_of_heat": 1.8}, {"branch": 3, "at": "q = (0, 0, 1/5)", "equivalent_wavevectors": 2, "frequency_cm-1": 38, "speed_km_per_s": 5.9, "lifetime_ps": 29, "percent_of_heat": 1.8}, {"branch": 3, "at": "q = (0, 1/5, 1/5)", "equivalent_wavevectors": 4, "frequency_cm-1": 59, "speed_km_per_s": 6.0, "lifetime_ps": 14, "percent_of_heat": 1.7}, {"branch": 3, "at": "q = (1/9, 0, 1/5)", "equivalent_wavevectors": 4, "frequency_cm-1": 56, "speed_km_per_s": 6.2, "lifetime_ps": 13, "percent_of_heat": 1.5}, {"branch": 3, "at": "q = (0, 1/5, 0)", "equivalent_wavevectors": 2, "frequency_cm-1": 48, "speed_km_per_s": 6.5, "lifetime_ps": 15, "percent_of_heat": 1.4}, {"branch": 1, "at": "q = (1/9, 1/5, 1/5)", "equivalent_wavevectors": 8, "frequency_cm-1": 29, "speed_km_per_s": 2.9, "lifetime_ps": 28, "percent_of_heat": 1.3}], "heat_capacity_weighted_anharmonic_linewidth_percent_of_frequency": 2.5, "cubic_forces_at_classical_thermal_displacements_percent_of_harmonic": 21, "four_phonon_percent_of_heat_carrying_phonons_scattering": 8, "tunnelling_percent_of_conductivity": 5}, "structure": {"origin_choice": 2, "cell": {"a": 5.923, "b": 9.224, "c": 10.514}, "sites": [["Ca", "8a", 0.125, 0.125, 0.125], ["Rh", "16g", 0.125, 0.125, 0.4946], ["B", "16f", 0.125, 0.4488, 0.125]], "relaxed_in": "r²SCAN", "starting_structure": "a measured one from the Crystallography Open Database"}, "ground_state": {"method": "r²SCAN", "program": "dft", "energy_above_hull_meV_per_atom": 0, "magnetic_order": "none"}, "notes_on_the_results": {"notes": ["The conductivity would be 9% higher without four-phonon scattering, and 1% higher in the relaxation-time approximation.", "Our own correction for the longest sound waves, which phono3py's mesh samples poorly, gives 10% of the conductivity.", "A separate calculation of its harmonic spectrum, by frozen waves, found no imaginary mode at its own wavevectors."]}, "run_times": {"this_property": ["Drawing of randomly displaced supercells: 1 s on 4 vCPUs (Intel Xeon).", "r²SCAN single point, 132 runs: from 10 s (30 atoms, 36 k-points) to 2.3 min (50 atoms, 72 k-points) on 16 vCPUs, summing to 74 min.", "phono3py and FourPhonon, phonon Boltzmann transport with three-phonon scattering and randomly sampled four-phonon processes, after a fit of force constants to given forces (10 atoms, 900 three-phonon q-points): 5.3 min on 16 vCPUs (AMD EPYC).", "Together these used 21 vCPU-hours."]}}